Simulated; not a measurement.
{"formula": "Li2MgPb", "space_group": "Fm-3m", "property": "Seebeck coefficient against doping and temperature", "of": {"carriers": "holes"}, "method": {"name": "Boltzmann equation at a constant relaxation time, on r²SCAN's bands with spin–orbit coupling", "program": "The DFT code and BoltzTraP2 26.3.1", "known_error": "In our tests on six undoped semimetals at 300 K, it had the wrong sign in four, and missed the measured coefficients by 9 to 177 μV/K. In later tests with the DFT code on ScAs and WSi₂, whose bands overlap by over 1 eV, it had the right signs, and missed their small coefficients by up to 7 μV/K. Our only test on a doped crystal whose bands overlap by over 0.1 eV in r²SCAN was Cu₃SbSe₄, which is really a semiconductor, and there it missed measured coefficients by up to 340 μV/K."}, "notes": ["Each mass is that of one parabolic band with as many holes and the same conductivity or Seebeck coefficient. Those are of the holes alone, and count the undoped crystal's own among them.", "While one sign of carrier conducts, the coefficient depends on how the relaxation time changes with energy, and not on its length. The second set of values has scattering in proportion to the density of states, which in doped crystals missed measurements by more, nearly always falling short, and sometimes had the wrong sign. Among undoped semimetals it had the measured sign in CoSi, NbP, NbAs, TaAs and ScAs, but on r²SCAN's bands not in Fe₂VAl.", "Doping only moves the Fermi level in the static crystal's bands, which is crude at 10²¹ per cm³. Phonon drag and polarons are left out, and whether the crystal can be so doped or so heated isn't calculated.", "The remaining notes are on the crystal's structure and ground state.", "A real form can lie above another if it is made at high pressure or temperature. DFT can also misrank two forms, as r²SCAN puts rutile above anatase, and hcp Co above bcc."], "caution": "Some of these results are doubtful; see the notes after them.", "values": {"net_doping_per_cm3": [1e+18, 1e+19, 1e+20, 1e+21], "seebeck_coefficient_microvolt_per_K": {"300 K": [2, 2, 2, 2], "600 K": [3, 3, 3, 3], "900 K": [4, 4, 4, 4]}, "seebeck_coefficient_with_scattering_by_density_of_states_microvolt_per_K": {"300 K": [-1, -1, -1, 2], "600 K": [-4, -4, -3, 0], "900 K": [-6, -6, -5, -2]}, "conductivity_over_relaxation_time_1e18_per_ohm_m_s": {"300 K": [450, 450, 460, 470], "600 K": [460, 460, 460, 470], "900 K": [460, 460, 460, 470]}, "undoped_seebeck_coefficient_microvolt_per_K": {"300 K": 2, "600 K": 3, "900 K": 4}, "undoped_seebeck_coefficient_with_scattering_by_density_of_states_microvolt_per_K": {"300 K": -1, "600 K": -4, "900 K": -6}, "undoped_conductivity_over_relaxation_time_1e18_per_ohm_m_s": {"300 K": 450, "600 K": 460, "900 K": 460}, "undoped_carriers_of_each_sign_per_cm3": {"300 K": 2.8e+21, "600 K": 2.8e+21, "900 K": 2.8e+21}, "fermi_level_below_the_valence_band_top_eV": {"300 K": [0.94, 0.94, 0.95, 1.02], "600 K": [0.94, 0.94, 0.95, 1.02], "900 K": [0.93, 0.94, 0.94, 1.02]}, "conductivity_mass_in_electron_masses": {"300 K": [0.41, 0.41, 0.41, 0.43], "600 K": [0.41, 0.41, 0.42, 0.43], "900 K": [0.42, 0.42, 0.42, 0.44]}, "seebeck_mass_in_electron_masses": {"300 K": [1.1, 1.1, 1.1, 0.99], "600 K": [1.0, 1.0, 1.0, 0.97], "900 K": [0.95, 0.95, 0.95, 0.94]}, "highest_power_factor_over_relaxation_time_1e10_W_per_m_K2_s": {"300 K": 0.22, "600 K": 0.51, "900 K": 0.81}, "doping_at_that_power_factor_per_cm3": {"300 K": 5e+19, "600 K": 6e+20, "900 K": 1e+21}, "seebeck_coefficient_at_that_power_factor_microvolt_per_K": {"300 K": 2, "600 K": 3, "900 K": 4}, "overlap_of_these_bands_eV": 2.46}, "structure": {"cell": {"a": 6.766}, "sites": [["Li", "8c", 0.25, 0.25, 0.25], ["Mg", "4a", 0, 0, 0], ["Pb", "4b", 0.5, 0.5, 0.5]], "relaxed_in": "r²SCAN", "starting_structure": "a measured one from the Crystallography Open Database"}, "ground_state": {"method": "r²SCAN", "program": "dft", "energy_above_hull_meV_per_atom": 34, "magnetic_order": "none"}, "notes_on_the_results": {"notes": ["The undoped crystal's own electrons and holes change the coefficient by 10 μV/K or more up to 10²¹ per cm³ at 300 K, up to 10²¹ at 600 K and up to 10²¹ at 900 K, and the second set's often at heavier doping and lower temperature too. Those values hang on the overlap, and on giving electrons and holes the same relaxation time. r²SCAN can close a real gap. HSE06 gives these bands no gap.", "The bands have an overlap of 2.46 eV, against an overlap of 2.08 eV without spin–orbit coupling. A narrow gap or an overlap can change much with the method, and these results with it.", "Within 0.3 eV of their top, the valence bands have maxima at Γ (one valley).", "BoltzTraP2 interpolated the bands from 646 k-points that symmetry leaves distinct, and misses further points in and around the overlap by about 1 meV.", "If the real crystal has a gap, even HSE06 may leave it too narrow or closed, since the structure was relaxed without one, which can move the bonds that set it.", "The undoped values hang on the overlap, and the coefficient above all on the assumption that electrons and holes have the same relaxation time. At 300, 600 and 900 K the two sets disagree even in its sign, so the bands alone don't settle it.", "The highest power factor is sought among the dopings of 10¹⁷ to 10²¹ per cm³ that give the coefficient the carriers' own sign, and leave the Fermi level within 0.5 eV of the overlap. At 900 K it is still rising at one of those limits. At 300, 600 and 900 K its coefficient is under 100 μV/K in size, so the carriers' own conduction of heat would leave a poor thermoelectric.", "The remaining notes are on the crystal's structure and ground state.", "The crystal lies 34 meV per atom above another structure of this formula, one built by analogy with a form of Li₂MgSi, in space group P-43m."]}, "run_times": {"this_property": ["r²SCAN+SOC single point with band energies (4 atoms, 9×9×9 k-mesh, bands at 29 k-points): 10 s on 4 vCPUs (Intel Xeon).", "r²SCAN+SOC single point with band energies, 3 runs (4 atoms, 9×9×9 k-mesh): from 5 s (bands at 152 k-points) to 10 s (bands at 249 k-points) on 16 vCPUs, summing to 20 s.", "BoltzTraP2, band interpolation and Boltzmann transport (4 atoms, 6 bands, 646 irreducible k-points): 39 s on 4 vCPUs (AMD EPYC).", "BoltzTraP2, band interpolation and search for valleys (4 atoms, 6 bands, 646 irreducible k-points): 30 s on 4 vCPUs (AMD EPYC).", "Together these used 11 vCPU-minutes."]}}